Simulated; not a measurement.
{"formula": "Fr2YbAgF6", "space_group": "Fm-3m", "property": "relaxed structure and formation energy", "method": {"name": "r²SCAN", "program": "dft", "known_error": "On oxides and halides in our tests, it missed measured formation enthalpies by 0.07 eV per atom and volumes by 1% on average."}, "notes": ["A learned potential took the relaxation's first steps, and DFT finished it. No distortion of lower symmetry was looked for, except any that an order of spins or orbitals brings, so the crystal may be unstable against one.", "r²SCAN binds trivalent Yb too weakly, by about 0.6 eV for each Yb atom beyond its usual error, and divalent YbCl₂ by 0.4, in our tests against measurement. It also puts Yb's filled 4f levels too high, which narrows the gap of a compound of divalent Yb or closes it.", "Francium has no stable isotope, so this crystal is radioactive.", "Beside the open 4f shell of trivalent Ce, Eu or Yb, the gap in r²SCAN usually opens at the 4f levels, and was 4 to 8 times too narrow in our tests on five oxides.", "r²SCAN can choose the wrong magnetic order, or give one to a crystal that really has none."], "caution": "Some of these results are doubtful; see the notes after them.", "structure": {"cell": {"a": 9.234}, "sites": [["Fr", "8c", 0.25, 0.25, 0.25], ["Ag", "4a", 0, 0, 0], ["Yb", "4b", 0.5, 0.5, 0.5], ["F", "24e", 0.2676, 0, 0]], "relaxed_in": "r²SCAN", "before_relaxation": {"source": "a guess, made by putting other elements into another crystal's structure, with its cell estimated from like compounds, by learned potentials and a fit to DFT's volumes", "space_group": "Fm-3m", "cell": {"a": 9.266}, "sites": [["Fr", "8c", 0.25, 0.25, 0.25], ["Ag", "4a", 0, 0, 0], ["Yb", "4b", 0.5, 0.5, 0.5], ["F", "24e", 0.2653, 0, 0]]}}, "values": {"formation_energy_eV_per_atom": -3.068, "band_gap_eV": 0.76, "gap_is_direct": true, "least_direct_gap_eV": 0.76, "density_g_per_cm3": 7.09, "volume_Å3_per_atom": 19.69, "magnetic_order": "ferromagnetic", "kind_of_order_is_decided_in_this_method": false, "net_moment_μB_per_formula_unit": 1.0, "dimensions_of_bonding": 3, "is_polar": false, "nearest_neighbours_Å": {"Yb–F": 2.15, "Ag–F": 2.47, "Fr–F": 3.27}, "neighbours": {"Fr": "12 F at 3.27 Å [FrF₁₂ cuboctahedron]", "Ag": "6 F at 2.47 Å [AgF₆ octahedron]", "Yb": "6 F at 2.15 Å [YbF₆ octahedron]", "F": "1 Yb at 2.15 Å, 1 Ag at 2.47 Å and 4 Fr at 3.27 Å"}, "shortest_distances_of_other_pairs_Å": {"Fr–Ag": 4.0, "Fr–Yb": 4.0}}, "notes_on_the_results": {"notes": ["The lowest orders that were compared lie within 1 meV per magnetic atom of each other, so in this method the crystal would order only below about 10 K, if at all, unless other pairs of spins couple more strongly.", "Through its 6 F, Ag shares corners with 6 Yb. Through its 6 F, Yb shares corners with 6 Ag. That count leaves out Fr.", "The formation energy is relative to bcc Fr (a calculated form, as the solid has never been made), fcc Ag, fcc Yb and F₂ molecules.", "No energy above the hull was calculated in this method.", "The magnetic order is undecided, since the lowest states are too close to rank with confidence.", "An order of the f orbitals shifts atoms by up to 0.02 Å, which is averaged out in the structure that is given.", "Both edges of the gap belong to the minority spin. Its gap is called direct or indirect in the zone of the calculated cell, which is twice as large as the crystal's primitive cell and folds its bands.", "The f electrons can settle in several states here, and a plain start needn't reach the lowest. So after a first relaxation and search of the magnetic orders, the DFT code searched for it, on coarse settings and with no symmetry imposed. The r²SCAN structure and order were then found again, starting from that search's orbitals, which may have less symmetry than the structure that is given. A lower state may still exist, as in a larger cell. Each search of the orbitals was also tried with a negligible U, of 10⁻⁶ eV, which can change where it ends. The crystal isn't compared with competing phases, since their orbitals weren't searched in that way. The ground state wasn't run with spin–orbit coupling, since such a run can't be started from chosen orbitals here."]}, "run_times": {"relaxation_and_ground_state": ["The learned potential PET-MAD, first guess at the structure, which DFT may not use (10 atoms): 13 s on 4 vCPUs (Intel Xeon).", "r²SCAN single point, 21 runs: from 21 s (10 atoms, 5×5×5 k-mesh, light settings) to 48 min (40 atoms, 32 k-points, spin-polarised, light settings) on 4 vCPUs (Intel Xeon), summing to 3.4 h.", "r²SCAN single point, 5 runs (20 atoms, spin-polarised): from 31 s (108 k-points, light settings) to 95 s (96 k-points) on 16 vCPUs, summing to 4.6 min.", "r²SCAN single point (20 atoms, 64 k-points, spin-polarised): 14 min on 8 vCPUs (Intel Xeon).", "r²SCAN relaxation, 6 runs (spin-polarised): from 40 s (10 atoms, 6×6×6 k-mesh, 2 steps) to 10 min (20 atoms, 96 k-points, 2 steps) on 16 vCPUs (Intel Xeon), summing to 17 min.", "r²SCAN relaxation, 2 runs (20 atoms, spin-polarised): 19 min (72 k-points, 9 steps) and 24 min (96 k-points, 2 steps) on 4 vCPUs (Intel Xeon).", "r²SCAN search for the lowest filling of the orbitals, 2 runs (20 atoms, 8 k-points, spin-polarised, light settings): 6.2 to 8.2 min each on 8 vCPUs (Intel Xeon).", "r²SCAN search for the lowest filling of the orbitals, 2 runs (20 atoms, 8 k-points, spin-polarised, light settings): 8.4 to 13 min each on 4 vCPUs (Intel Xeon).", "r²SCAN single point with band energies, 3 runs (20 atoms, 96 k-points, spin-polarised): from 7.0 min (bands at 13 k-points) to 11 min (bands at 56 k-points) on 4 vCPUs (Intel Xeon), summing to 27 min.", "Together these used 29 vCPU-hours."]}}